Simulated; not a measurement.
{"formula": "Ca6Zn5Sn", "space_group": "Immm", "property": "plasma frequency and Fermi velocity", "method": {"name": "r²SCAN", "program": "The DFT code and BoltzTraP2 26.3.1", "known_error": "In our tests on 28 metals, its plasma frequencies missed the measured ones by 13% in the median and were mostly too high, most of all in the magnets Fe and FeSn, at 1.7 and 2.6 times the measured."}, "notes": ["BoltzTraP2 interpolated the bands from 2236 irreducible k-points. The sums over the Fermi surface are at 300 K, without spin–orbit coupling. The plasma frequency is Drude's, unscreened. All electrons are taken to have one mean free path λ, which isn't calculated. Correlations that make electrons heavier are left out."], "structure": {"cell": {"a": 5.181, "b": 7.459, "c": 15.58}, "sites": [["Ca", "4g", 0, 0.2419, 0], ["Ca", "8l", 0, 0.2538, 0.3311], ["Zn", "2b", 0, 0.5, 0.5], ["Zn", "4i", 0, 0, 0.166], ["Zn", "4j", 0.5, 0, 0.3329], ["Sn", "2c", 0.5, 0.5, 0]], "relaxed_in": "r²SCAN", "starting_structure": "a calculated one from the Alexandria database"}, "values": {"plasma_frequency_eV": 4.58, "rms_fermi_velocity_1e5_m_per_s": 6.19, "resistivity_times_mean_free_path_1e-16_ohm_m2": 15.6, "lowest_plasma_frequency_eV": 3.66, "highest_plasma_frequency_eV": 5.13, "resistivity_times_mean_free_path_along_best_axis_1e-16_ohm_m2": 13.2, "resistivity_times_mean_free_path_along_worst_axis_1e-16_ohm_m2": 21.4}, "ground_state": {"method": "r²SCAN", "program": "dft", "energy_above_hull_meV_per_atom": 65, "magnetic_order": "none"}, "notes_on_the_results": {"notes": ["The plasma frequency is 5.13 eV along c, 4.81 along a and 3.66 along b, with a root mean square of 4.58. On their own k-mesh, these sums have 0.52 states per eV and atom at the Fermi level.", "The resistivity times λ is 13.2 × 10⁻¹⁶ Ω m² along c, 14.2 along a and 21.4 along b, with a harmonic mean of 15.6."]}, "run_times": {"this_property": ["r²SCAN single point with band energies, 9 runs (12 atoms, 144 k-points): from 13 s (bands at 50 k-points) to 99 s (bands at 2,236 k-points) on 16 vCPUs (AMD EPYC), summing to 5.0 min.", "BoltzTraP2, band interpolation and Boltzmann transport, 5 runs (12 atoms): from 6 s (6 bands, 50 irreducible k-points) to 27 s (7 bands, 2,236 irreducible k-points) on 4 vCPUs (AMD EPYC), summing to 55 s.", "Together these used 84 vCPU-minutes."]}}